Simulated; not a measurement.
{"formula": "Mg9V10O24", "space_group": "P-1", "property": "Bader charges", "method": {"name": "r²SCAN+U (U = 1 eV on V), with Bader's analysis of the density", "program": "our DFT code", "known_error": "In our tests on over 100 crystals, our DFT code's and VASP's mean charges of an element differed by 0.01 e in the median, and by about 0.3 e at most, in perchlorates, where our DFT code's match a calculation with all the electrons."}, "notes": ["Sites are numbered by element in the order of the structure's list, and are given only where an element's atoms differ by 0.05 e or more.", "A Bader charge is not an oxidation state: in a salt it's usually smaller, and in an alloy it also counts how the atoms share the space.", "Our own script averages the atoms' charges, and gives any maximum of the density on a bond between two like atoms of a non-metal or metalloid to those atoms.", "The remaining notes are on the crystal's structure and ground state.", "In our tests on oxides, the gap in r²SCAN with a U missed measured ones by 0.5 eV on average, and was about as often too wide as too narrow.", "r²SCAN+U can choose the wrong magnetic order, or give one to a crystal that really has none.", "With a U, an order of the d orbitals can distort a crystal far more than it really does."], "caution": "The crystal's structure or ground state is in some doubt; see the notes after the results.", "structure": {"cell": {"a": 5.892, "b": 5.907, "c": 15.024, "alpha": 89.11, "beta": 89.5, "gamma": 60.28}, "sites": [["Mg", "1a", 0, 0, 0], ["Mg", "1c", 0, 0.5, 0], ["Mg", "1d", 0.5, 0, 0], ["Mg", "2i", 0.1678, 0.6664, 0.5418], ["Mg", "2i", 0.1722, 0.6604, 0.7995], ["Mg", "2i", 0.4927, 0.0019, 0.8464], ["V", "1e", 0.5, 0.5, 0], ["V", "1f", 0.5, 0, 0.5], ["V", "2i", 0.1607, 0.6729, 0.1647], ["V", "2i", 0.1672, 0.1667, 0.6627], ["V", "2i", 0.3234, 0.835, 0.3376], ["V", "2i", 0.3262, 0.3466, 0.3373], ["O", "2i", 0.0019, 0.4702, 0.7473], ["O", "2i", 0.0085, 0.9808, 0.2569], ["O", "2i", 0.1604, 0.1708, 0.9158], ["O", "2i", 0.1714, 0.6626, 0.4107], ["O", "2i", 0.1777, 0.6641, 0.9301], ["O", "2i", 0.1929, 0.1593, 0.4179], ["O", "2i", 0.3342, 0.8313, 0.0842], ["O", "2i", 0.3382, 0.3307, 0.0798], ["O", "2i", 0.3394, 0.8537, 0.5844], ["O", "2i", 0.3498, 0.3097, 0.5879], ["O", "2i", 0.4641, 0.5144, 0.252], ["O", "2i", 0.4829, 0.0134, 0.2747]], "relaxed_in": "r²SCAN+U (U = 1 eV on V)", "starting_structure": "a calculated one from the Materials Project"}, "values": {"mean_charges_e": {"Mg": 1.74, "V": 1.93, "O": -1.46}, "charges_of_unlike_sites_e": {"O1": -1.41, "O2": -1.4, "O3": -1.6, "O4": -1.4, "O5": -1.55, "O6": -1.4, "O7": -1.54, "O8": -1.56, "O9": -1.4, "O10": -1.4, "O11": -1.4, "O12": -1.41}, "mean_basin_volumes_Å3": {"Mg": 5.0, "V": 7.9, "O": 13.8}}, "ground_state": {"method": "r²SCAN+U", "program": "our DFT code", "energy_above_hull_meV_per_atom": 87, "magnetic_order": "ferrimagnetic"}, "notes_on_the_results": {"notes": ["The remaining notes are on the crystal's structure and ground state.", "The crystal's relaxation began in space group C2/m with 43 atoms in the primitive cell, and didn't keep that symmetry.", "Against the structure on which the magnetic orders were first compared, the lowest one's relaxation strains the crystal by up to 1.2% and shifts atoms by up to 0.08 Å."]}, "run_times": {"this_property": ["Our DFT code, r²SCAN+U single point with Bader charges (43 atoms, 112 k-points, spin-polarised): 4.2 min on 16 vCPUs (AMD EPYC)."]}}